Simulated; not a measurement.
{"property": "adsorption energy", "adsorbate": "H2S", "adsorbate_name": "hydrogen sulfide", "adsorbate_formula": "H2S", "surface": "bare Re(0001)", "series": ["Adsorption of the hydrides of Si, P, S and Cl on bare Re(0001), changing the element", "Adsorption of H2S on the close-packed faces of bare metals, changing the metal"], "definition": "The energy of the slab with one adsorbate, less those of the relaxed clean slab and the free adsorbate, so that a negative one means binding. It has no zero-point, thermal or spin–orbit term.", "method": "Plane-wave PAW DFT, with a dipole correction and Gaussian smearing of 0.2 eV, extrapolated to none. r²SCAN+rVV10 relaxed the slabs at a cutoff of 570 eV with a shifted 2×2 mesh, and their energies are single points with a Γ-centred 3×3 mesh. rev-vdW-DF2, vdW-DF2 and RPBE each relaxed the lowest structure and its references again, with no search of its own (so a looser form may be lower in it) and with the slab scaled to its own lattice, at 510 eV (570 for vdW-DF2). The free adsorbate is in a box, at Γ with 0.01 eV of smearing. The DFT code's cutoffs are the middle of a smooth edge, and its single points have its search for lower electronic states. The slab's runs have no spin.", "slab": "The slab was cut from the bulk crystal, with 4 atomic layers. The lowest 2 are held at the bulk's places. Its cell has 64 Re, and one adsorbate on one side, which is 0.95 per nm².", "search": "The learned potential PET-MAD with D3 and another learned potential proposed poses from 208 starts and 24 further moves. DFT took a few steps in 12 trials, and went on to relax 3. The search was for the whole molecule, and didn't look for its reactions, whose products may lie much lower. Starts were put in contact, so a barrier may lie between the gas and a structure here.", "known_errors": "Against 16 measured energies of NH₃ and small organic molecules on Cu, Ag, Au and Pt, r²SCAN+rVV10 failed our check. It missed them by 0.22 eV on average (31% of their mean), always binding too strongly, and changes between like cases by 0.22 eV (42%). The other methods' errors in the energies were 11% in rev-vdW-DF2, 34% in vdW-DF2 and 55% in RPBE (4 cases). Against the RPA on its own structures, on Cu, Ru, Mo and TiN, r²SCAN+rVV10 bound molecules more strongly by 0.42 eV on average (44%, in 38 cases), and atoms and radicals by 0.45 eV (12%, in 17). rev-vdW-DF2 did so by 21% and 13%. In 70 random cases, two searches that were at least as thorough as this one differed by over 0.05 eV in five (by up to 1.2 eV, or about 50%), and in a sixth only one of them found a minimum with the molecule whole. So a lower structure is missed in a few per cent or more. In 25 cases, 1.3 to 2 times the area moved the energy by 0.02 eV on average (1%), and 0.19 at most. On ten metallic faces two more held layers moved CO's and O's energies by 0.06 eV on average (2%), and by 0.13 at most.", "adsorption_energy_eV": {"r²SCAN+rVV10": -1.27, "rev-vdW-DF2": -1.08, "vdW-DF2": -0.35, "RPBE": -0.49}, "agreement": "The 4 functionals agree on the sign. They span 0.92 eV, or 72% of r²SCAN+rVV10's value.", "lower_product_from_another_start": {"about": "So in r²SCAN+rVV10 the whole adsorbate is at best metastable. The barrier to this wasn't calculated and may be high, and other products may lie lower.", "binding": "It is split into S (bonded to the surface's Re) and 2 × H (bonded to the surface's Re). Within the adsorbate 2 S–H bonds opened.", "energy_from_the_same_zero_eV": {"r²SCAN+rVV10": -4.41, "rev-vdW-DF2": -3.99, "vdW-DF2": -2.96, "RPBE": -3.31}}, "log10_of_the_desorption_rate_per_s": {"about": "Only an estimate, which takes the binding energy for the barrier. Its prefactor of 1e15 per second is assumed, and could be off by two or three powers of ten. Each 0.1 eV of error in the energy is about another, and r²SCAN+rVV10 mostly binds too strongly, so the true rate is probably higher, and may lie outside the range. A reaction may come first.", "150 °C": {"r²SCAN+rVV10": 0, "range_over_the_functionals": [0, 11]}, "300 °C": {"r²SCAN+rVV10": 4, "range_over_the_functionals": [4, 12]}}, "in_r²SCAN+rVV10": {"geometry": {"about": "A bond here is a distance within 0.4 Å of the sum of two covalent radii, or 0.3 Å with H.", "binding": "Its S is bonded to 2 Re of the surface.", "bonds_to_the_surface": {"adsorbate S (which had bonds to 2 H) to surface Re": {"ang": [2.39, 2.39], "bond_index_ICOBI": [0.4, 0.4]}}, "height_of_its_lowest_S_over_the_outermost_Re_ang": 2.02, "its_most_changed_bonds_free_and_adsorbed_ang": {"S–H": [[1.341, 1.365], [1.341, 1.364]]}, "angles_free_and_adsorbed_deg": {"at its bonded S": [[91.9], [93.2]]}, "largest_move_in_the_slab_but_for_H_ang": {"Re": 0.09}, "shortest_distance_to_its_periodic_images_ang": 9.34}, "parts_of_the_energy_eV": {"straining_the_slab": 0.14, "straining_the_adsorbate": 0.02, "joining_the_two_in_those_shapes": -1.43}, "rVV10's_term_within_the_whole_eV": -0.27, "bader_charges_e": {"net_on_the_adsorbate's_atoms": -0.14, "at_its_closest_bonds_before_and_after": {"adsorbate S (which had bonds to 2 H)": [0.06, -0.15], "surface Re": [-0.08, 0.02]}}, "dipole_of_the_free_adsorbate_debye": 1.01, "work_function_clean_and_covered_eV": [5.11, 4.36], "d_band_centre_of_the_clean_site_from_the_fermi_level_eV": {"Re": -0.39}, "vibrations": {"about": "Harmonic and unscaled. The slab is fixed but for atoms bonded to the adsorbate (unless 6.5 or more times as heavy as their partner), so some modes are partly the slab's. The zero-point change is with all of it fixed. The adsorbed list has only modes with over 12% of their kinetic energy on the adsorbate. Modes against the surface are rough, and those under 100 cm⁻¹ aren't listed.", "free_per_cm": [2717, 2702, 1202], "adsorbed_per_cm": [2438, 2417, 1220, 577, 506, 489, 284, 218, 118], "change_of_zero_point_energy_on_adsorption_eV": 0.1}, "other_relaxed_structures": [{"binding": "Its S is bonded to 1 Re of the surface.", "closest_bonds": ["adsorbate S (which had bonds to 2 H) to surface Re, 2.48 Å"], "energy_from_the_same_zero_eV": -1.03}], "structure": {"about": "In Å, from the slab's nearest atom, with z along the outward normal.", "cell_ang": [[11.006, 0.0, 0.0], [-5.503, 9.532, 0.0], [0.0, 0.0, 24.0]], "adsorbate": ["S -0.65 1.24 1.94", "H -1.50 0.74 2.89", "H 0.21 1.74 2.87"], "nearest_atoms_of_the_slab": ["Re 0.00 0.00 0.00", "Re -1.40 2.42 0.00", "Re 1.41 2.42 -0.11", "Re -2.80 -0.01 -0.11", "Re 0.00 4.79 -0.10", "Re 2.75 0.02 -0.10", "Re -1.38 0.82 -2.13", "Re -4.15 2.39 -0.09", "Re -1.40 -2.37 -0.09", "Re 1.36 0.81 -2.16"]}}, "as_the_other_functionals_relaxed_it": {"rev-vdW-DF2": {"lattice_longer_by_percent": 0.5, "bond_from_its_S_to_Re_ang": 2.42}, "vdW-DF2": {"lattice_longer_by_percent": 3.0, "bond_from_its_S_to_Re_ang": 2.57}, "RPBE": {"lattice_longer_by_percent": 1.2, "bond_from_its_S_to_Re_ang": 2.44}}, "orbital_levels_from_the_vacuum_eV": {"about": "An empty level within 1.2 eV of the vacuum is left out.", "r²SCAN+rVV10": {"free_adsorbate": {"highest_filled": -6.54}}}, "runs_below": "They are those on the slab with its adsorbate, and any that ran out of memory. The references' had like inputs, and are left out with their warnings. The first steps were stopped after six on purpose, which the DFT code can call a failure.", "run_times": ["relaxations with a learned potential, and not DFT (67 atoms): 6 s on one shared H100.", "search for poses with the learned potential PET-MAD-S 1.6.0 and D3 (67 atoms): 284 s on 16 vCPUs (AMD EPYC).", "r²SCAN+rVV10 first steps from several poses in the DFT code, 4 runs (67 atoms): 159 to 410 s each on 8 vCPUs (AMD EPYC).", "r²SCAN+rVV10 relaxation (67 atoms): 210 s on 8 vCPUs (AMD EPYC).", "r²SCAN+rVV10 forces at displaced structures, for vibrations, in the DFT code (67 atoms): 1,015 s on 8 vCPUs (AMD EPYC).", "r²SCAN+rVV10 single point, 3 runs (67 atoms): 214 to 424 s each on 8 vCPUs (AMD EPYC).", "rev-vdW-DF2 relaxation, 2 runs (67 atoms): 138 to 214 s each on 8 vCPUs (Intel Xeon).", "rev-vdW-DF2 single point, 2 runs (67 atoms): 74 to 162 s each on 8 vCPUs (AMD EPYC, Intel Xeon).", "vdW-DF2 relaxation, 2 runs (67 atoms): 92 to 129 s each on 8 vCPUs (AMD EPYC).", "vdW-DF2 single point, 2 runs (67 atoms): 67 to 236 s each on 8 vCPUs (AMD EPYC, Intel Xeon).", "RPBE relaxation, 2 runs (67 atoms): 67 to 119 s each on 8 vCPUs (AMD EPYC, Intel Xeon).", "RPBE single point, 2 runs (67 atoms): 59 to 142 s each on 8 vCPUs (AMD EPYC, Intel Xeon)."]}